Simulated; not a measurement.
{"formula": "C6H18SSi2", "space_group": "C2/c", "property": "orbital make-up of the electronic states", "method": {"name": "r²SCAN+rVV10, with Löwdin's projections of the states", "program": "our DFT code", "known_error": "In our tests on 61 crystals, our DFT code and VASP agreed within 0.05 eV on a centre and 1 point on a share nine times in ten, but another choice of orbitals often changes a share by 10 to 60% of itself, and typically moves a centre by 0.1 eV, or by 0.3 for an early metal's d and 0.7 for a metal's p."}, "notes": ["Our DFT code projects the states on free atoms' orbitals, made orthogonal by Löwdin's method, and our own script averages over energy, so counts and shares are approximate.", "A shell's centre is the mean energy of the middle 80% of its filled states, over all its element's atoms, and its marks are the means around their 10% and 90% points. Its count includes its share of the bonds, so a formally empty shell has one too.", "Energies are from the valence-band top, and states are counted down to −12 eV, or −17 for Si 3p, C 2p and S 3p. A shell may have gaps between its marks, so its centre is a mean and needn't be a level. Weight in a distant band can pull a mark far out, and the centre too.", "The shares of the highest filled and the lowest empty state are means over any states that are degenerate with them. Those within 0.3 eV can differ, since a flatter band nearby can outweigh that state.", "The remaining notes are on the crystal's structure and ground state.", "In a crystal of molecules, the gap in r²SCAN+rVV10 was typically 35 to 45% narrower than by G₀W₀ in our tests."], "caution": "Some of these results are doubtful; see the notes after them.", "values": {"filled_shells": {"Si 3p": {"electrons_per_atom": 2.0, "centre_eV": null, "lower_mark_eV": null, "upper_mark_eV": -1.5}, "C 2p": {"electrons_per_atom": 3.7, "centre_eV": -3.75, "lower_mark_eV": -5.3, "upper_mark_eV": -1.6}, "H 1s": {"electrons_per_atom": 0.7, "centre_eV": -5.49, "lower_mark_eV": -11.8, "upper_mark_eV": -2.8}, "S 3p": {"electrons_per_atom": 4.7, "centre_eV": -1.47, "lower_mark_eV": -5.2, "upper_mark_eV": -0.1}}, "shares_within_0.3_eV_of_the_valence_band_top_percent": {"S 3p": 76, "C 2p": 18, "H 1s": 2, "the rest": 4}, "shares_within_0.3_eV_of_the_conduction_band_bottom_percent": {"H 1s": 44, "C 2p": 3, "Si 3p": 2, "S 3p": 1, "the rest": 50}, "shares_of_the_highest_filled_state_percent": {"S 3p": 71, "C 2p": 22, "H 1s": 2, "the rest": 4}, "shares_of_the_lowest_empty_state_percent": {"H 1s": 46, "C 2p": 2, "S 3p": 1, "Si 3p": 1, "the rest": 51}}, "structure": {"cell": {"a": 17.866, "b": 5.615, "c": 11.355, "beta": 111.07}, "sites": [["Si", "8f", 0.1005, 0.0895, 0.2614], ["C", "8f", 0.0789, 0.273, 0.116], ["C", "8f", 0.132, 0.2823, 0.4049], ["C", "8f", 0.1815, 0.1316, 0.7753], ["H", "8f", 0.0418, 0.4275, 0.1162], ["H", "8f", 0.0485, 0.1715, 0.0299], ["H", "8f", 0.0903, 0.4287, 0.3967], ["H", "8f", 0.1352, 0.339, 0.1105], ["H", "8f", 0.1373, 0.1785, 0.4888], ["H", "8f", 0.1605, 0.2701, 0.7035], ["H", "8f", 0.1909, 0.3597, 0.4189], ["H", "8f", 0.2021, 0.2179, 0.8678], ["H", "8f", 0.2327, 0.042, 0.7635], ["S", "4e", 0, 0.8655, 0.25]], "relaxed_in": "r²SCAN+rVV10", "starting_structure": "a measured one from the Crystallography Open Database"}, "ground_state": {"method": "r²SCAN+rVV10", "program": "our DFT code", "energy_above_hull_meV_per_atom": 22, "magnetic_order": "none"}, "notes_on_the_results": {"notes": ["Part of Si 3p lies far down, among the s bands, which pull its lower mark down to −11.8 eV, and can pull its centre too, which comes out at −4.73 eV, so neither is given as a value.", "The rest of the states lies in shells that aren't named, such as most elements' outer s, or in no orbital, as between the atoms. At the conduction-band bottom it is so large that the named shells are a poor description.", "The remaining notes are on the crystal's structure and ground state.", "Its volume ends 6% smaller than in the measured structure from which it began. The calculation leaves out thermal and zero-point expansion."]}, "run_times": {"this_property": ["Our DFT code, r²SCAN+rVV10 single point with density of states (54 atoms, 75 k-points, 726-point k-mesh for the density of states): 80 s on 16 vCPUs (AMD EPYC)."]}}